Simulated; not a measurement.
{"formula": "MgCu5Ga2", "space_group": "P4/mmm", "property": "electric field gradients and quadrupole couplings", "method": {"name": "r²SCAN", "program": "dft", "known_error": "In our tests on 74 crystals, 83 quadrupole couplings of various elements lay typically 10% from the measured ones, and within 25% four times in five, though small ones can be far off."}, "notes": ["The gradients are for atoms at rest. Vzz is the tensor's principal value of largest size. A coupling is the size of eQVzz/h, for the isotope's tabulated quadrupole moment Q (Stone, IAEA, INDC(NDS)-0833, 2021). A site's number counts its element's sites in the structure's order."], "caution": "Some of these results are doubtful; see the notes after them.", "structure": {"cell": {"a": 4.167, "c": 5.977}, "sites": [["Mg", "1a", 0, 0, 0], ["Cu", "1d", 0.5, 0.5, 0.5], ["Cu", "4i", 0, 0.5, 0.2657], ["Ga", "1b", 0, 0, 0.5], ["Ga", "1c", 0.5, 0.5, 0]], "relaxed_in": "r²SCAN", "starting_structure": "a calculated one from the Open Quantum Materials Database"}, "values": {"sites": {"Mg": {"Vzz_1e21_V_per_m2": -0.26, "asymmetry": 0.0, "isotope": "25Mg", "quadrupole_coupling_size_MHz": 1.23, "highest_NQR_line_MHz": 0.37}, "Cu1": {"Vzz_1e21_V_per_m2": 0.93, "asymmetry": 0.0, "Vzz_axis": "along c", "isotope": "63Cu", "quadrupole_coupling_size_MHz": 4.95, "highest_NQR_line_MHz": 2.48}, "Cu2": {"Vzz_1e21_V_per_m2": -1.28, "asymmetry": 0.56, "Vzz_axis": "at right angles to c", "isotope": "63Cu", "quadrupole_coupling_size_MHz": 6.83, "highest_NQR_line_MHz": 3.59}, "Ga1": {"Vzz_1e21_V_per_m2": -1.03, "asymmetry": 0.0, "isotope": "69Ga", "quadrupole_coupling_size_MHz": 4.24, "highest_NQR_line_MHz": 2.12}, "Ga2": {"Vzz_1e21_V_per_m2": 1.36, "asymmetry": 0.0, "isotope": "69Ga", "quadrupole_coupling_size_MHz": 5.61, "highest_NQR_line_MHz": 2.8}}}, "ground_state": {"method": "r²SCAN", "program": "dft", "energy_above_hull_meV_per_atom": 59, "magnetic_order": "none"}, "notes_on_the_results": {"notes": ["At Cu1, a coarser mesh of k-points changes the gradient by 8%.", "By Löwdin's projections, Cu1's d orbitals hold 9.78 electrons, and dxy + dx²−y² − (dxz + dyz)/2 − dz² is 0.00, with z along the axis of Vzz; Cu2's d orbitals hold 9.77 electrons, and dxy + dx²−y² − (dxz + dyz)/2 − dz² is 0.00, with z along the axis of Vzz. These counts move charge from anions to cations, so they compare only between sites with like neighbours, and to about 0.03 electron. A positive imbalance makes Vzz more positive, but uneven p orbitals, which aren't counted, often outweigh it.", "At Mg, Ga1 and Ga2, a coarser mesh of k-points may change the gradient by up to a quarter, or by 0.04 × 10²¹ V/m² where it is small."]}, "run_times": {"this_property": ["r²SCAN single point with electric field gradients (8 atoms, 3,872 k-points): 18 s on 16 vCPUs (AMD EPYC).", "r²SCAN single point with electric field gradients (8 atoms, 1,694 k-points): 29 s on 4 vCPUs (AMD EPYC).", "r²SCAN single point (8 atoms, 864 k-points): 28 s on 4 vCPUs (AMD EPYC).", "Together these used 8.6 vCPU-minutes."]}}